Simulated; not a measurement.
{"material": "amorphous SiO₂/largely crystalline HfO₂ with an oxide layer of 75% Ba and 25% Pb", "family": "dipole layers between amorphous silica and largely crystalline hafnia", "design": {"dopant": "Pb", "codopant": "Ba", "share": 75}, "added_cations_1e14_per_cm2": {"Ba": 5.44, "Pb": 1.81}, "method": "Learned potentials made this structure. NEP89 quenched the two films, and PET-MAD relaxed them, and then, with every mass set to 25 u, melted the middle of the stack at 5000 K, held it at 3200 K for 4.5 ps, cooled it to 1400 K in 9 ps and then to 100 K, and relaxed it. r²SCAN at 500 eV (PAW, Γ point, dipole correction) then relaxed it for up to 12 steps, towards 0.12 eV/Å. Atoms tagged 0 stayed where the potentials put them, and those tagged 2 moved as one body. The undoped stacks' and crystalline oxides' values were calculated beforehand in the DFT code, with the same PAW files. A threshold shift is the vacuum step of a blank, which is the same stack with a layer of HfO₂, less this stack's.", "check_against_measurements": "This method missed its check: for six elements, differences between mean shifts were 0.32 V off, where 0.25 was allowed and predicting no change gives 0.44. That supports a large change's direction, and not its size. The other quantities are unchecked. No measured shift was compared for Ba. No measured shift was compared for Pb.", "limits": "There is no silicon channel, gate metal or fixed charge, and the layer was put at the interface by hand. The potentials have no explicit long-range electrostatics. PET-MAD's energies favour large dipoles more than r²SCAN's do, so it probably exaggerates differences between layers. The slab's free faces can set its gap. The melt's height is fixed by an assumed volume for each oxide, which the added thickness mostly repeats.", "note": "This is one small glass. Its step scatters from glass to glass by 0.6 to 1.2 V, depending on the layer, so only the mean of many is a prediction. A state's shares are as the DFT code divides it among the atoms, and another division would give other shares.", "zero_of_the_shifts": "The blank only adds HfO₂ to HfO₂, which should shift nothing, yet its vacuum step lies 0.26 ± 0.05 V from that of the stack with no layer, for an unknown cause. So the zero of these shifts is unsure by about that much, and those from the blank were mostly more negative than the measured ones.", "threshold_shift_of_all_cells_V": {"mean": -1.368, "standard_error": 0.085, "cells": 128, "mean_from_the_stack_with_no_layer": -1.103}, "r2SCAN": {"vacuum_step_hafnia_less_silica_eV": 1.124, "slab_gap_eV": 2.526, "highest_filled_state_shares": {"O": 0.92, "Si": 0.0, "Hf": 0.03, "Ba": 0.04, "Pb": 0.0}, "lowest_empty_state_shares": {"O": 0.69, "Si": 0.29, "Hf": 0.0, "Ba": 0.02, "Pb": 0.0}, "threshold_shift_V": -2.131, "largest_force_left_eV_per_angstrom": 1.43, "dopants": {"Ba": {"effective_coordination_number": 5.28, "oxygen_bond_angstrom": 2.684, "share_of_its_oxygens_on_Si": 0.58, "share_of_its_oxygens_on_Hf": 0.42}, "Pb": {"effective_coordination_number": 4.52, "oxygen_bond_angstrom": 2.409, "share_of_its_oxygens_on_Si": 0.3, "share_of_its_oxygens_on_Hf": 0.8}}, "Si_O_Si_bridges": 44, "oxygens_on_one_Si": 8, "O_O_bonds": 0}, "structure_from_the_learned_potentials": {"cell_angstrom": [10.5, 10.5, 30.0], "elements": "O Si O Si O O O O O O Si O Si O O O O Si O Si O O O Si O O Si O O O O Si Si Si O O Si O Si O O O O O O O Si Si Si O Si O Si Si O Si O O O O Si O Si Si O O O O O O Si O O Hf O O Hf Hf Hf Hf O Hf O O Hf O Hf Hf Hf Hf O Hf O O O Hf O O Hf Hf O O O O O O O O O O O Hf Hf O O O O O Hf O Hf Hf O Hf Hf O O O Hf O O O O O O O Hf O O O O O O O O O O O O O Ba Pb Pb O Ba Ba Ba Ba Ba O", "tags": "0111001110100100101001000110011000001110001100011101000001111011111110112112122221121222211112211221122221221212112122212112111222211211111212111111111111111111", "positions_angstrom": [[3.092, 1.121, 7.739], [9.024, 6.64, 11.792], [5.446, 5.63, 9.818], [6.44, 10.303, 10.79], [2.183, 6.984, 5.947], [3.866, 6.94, 7.988], [1.763, 2.363, 9.527], [10.246, 6.871, 10.738], [2.556, 0.683, 11.948], [9.058, 6.115, 8.657], [3.152, 10.096, 10.933], [5.565, 9.463, 7.58], [1.804, 0.98, 8.704], [0.466, 4.585, 9.707], [3.583, 2.873, 5.924], [0.832, 9.074, 6.586], [9.707, 2.244, 10.283], [8.568, 6.41, 7.146], [2.177, 10.217, 9.624], [7.041, 9.083, 8.142], [3.903, 4.361, 8.222], [2.257, 5.211, 15.338], [1.005, 6.893, 8.259], [4.42, 4.039, 6.707], [9.868, 6.897, 6.257], [7.518, 6.886, 11.152], [9.759, 7.665, 14.578], [9.535, 0.22, 5.578], [8.294, 2.97, 8.207], [3.639, 2.773, 12.953], [4.741, 0.01, 10.605], [8.001, 0.454, 6.11], [0.483, 0.132, 6.312], [3.167, 1.306, 6.133], [6.786, 10.088, 5.373], [8.024, 4.979, 6.524], [3.275, 7.028, 11.701], [8.96, 5.078, 12.281], [7.684, 4.059, 12.243], [7.524, 7.674, 7.388], [7.779, 2.079, 5.932], [0.487, 0.898, 7.759], [6.91, 9.112, 9.745], [7.659, 2.903, 13.296], [7.997, 10.326, 7.64], [5.934, 3.531, 6.914], [3.774, 6.914, 6.344], [8.174, 2.418, 9.746], [2.2, 2.067, 12.825], [2.935, 8.578, 11.416], [7.532, 3.424, 6.856], [4.918, 7.098, 11.908], [3.947, 5.738, 9.095], [5.308, 9.598, 5.983], [4.627, 8.132, 5.632], [0.841, 7.464, 6.735], [4.285, 0.281, 5.566], [7.101, 1.197, 10.042], [6.821, 10.132, 12.297], [9.279, 7.667, 12.982], [0.601, 3.117, 10.392], [4.343, 5.45, 5.879], [0.024, 6.11, 9.336], [6.072, 6.177, 11.244], [7.516, 3.591, 10.656], [2.461, 6.352, 12.873], [1.182, 3.031, 11.88], [2.992, 6.047, 10.361], [0.87, 7.388, 14.699], [1.712, 0.873, 5.501], [2.331, 6.587, 14.543], [6.255, 4.922, 12.282], [3.706, 3.192, 22.621], [9.717, 1.503, 17.844], [3.27, 10.296, 19.136], [8.907, 8.438, 24.575], [2.966, 6.877, 20.234], [10.204, 3.187, 24.203], [2.292, 8.44, 23.102], [4.956, 3.188, 24.205], [6.427, 10.188, 22.813], [6.46, 2.723, 19.891], [0.054, 2.918, 16.807], [8.956, 6.687, 22.618], [8.507, 10.201, 20.427], [8.907, 1.44, 24.575], [10.204, 6.687, 24.203], [10.205, 10.187, 24.204], [7.541, 1.438, 23.1], [4.573, 4.958, 17.986], [10.274, 9.127, 20.411], [3.348, 3.135, 20.362], [6.067, 1.965, 18.102], [8.956, 10.186, 22.618], [3.658, 8.44, 24.579], [6.643, 7.759, 19.175], [8.263, 1.174, 16.439], [3.657, 4.944, 24.579], [2.291, 4.941, 23.104], [6.738, 0.199, 17.452], [4.888, 8.016, 20.245], [0.848, 4.938, 24.626], [3.657, 1.441, 24.578], [8.907, 4.939, 24.576], [1.179, 6.69, 22.814], [6.398, 10.079, 19.606], [8.958, 3.188, 22.617], [6.1, 8.437, 24.623], [8.491, 2.897, 18.825], [6.429, 3.187, 22.814], [10.162, 1.311, 20.023], [4.955, 10.187, 24.204], [1.335, 10.409, 19.963], [7.813, 8.336, 20.968], [6.1, 1.437, 24.626], [1.102, 7.083, 19.578], [1.178, 3.188, 22.816], [1.178, 10.19, 22.815], [7.542, 4.938, 23.1], [7.73, 1.512, 21.04], [2.291, 1.439, 23.104], [9.848, 6.967, 20.486], [8.708, 7.065, 18.87], [7.541, 8.438, 23.1], [4.526, 10.048, 20.581], [3.041, 3.536, 18.44], [4.894, 1.639, 20.654], [3.706, 10.189, 22.62], [4.955, 6.687, 24.204], [6.428, 6.687, 22.813], [3.707, 6.691, 22.619], [10.278, 5.004, 20.537], [5.531, 0.048, 15.858], [0.849, 8.438, 24.627], [7.625, 4.325, 20.863], [2.205, 1.48, 20.974], [9.36, 3.336, 20.615], [6.255, 5.962, 18.529], [2.617, 4.965, 20.978], [0.849, 1.437, 24.627], [3.56, 7.572, 14.907], [6.1, 4.937, 24.625], [5.054, 4.142, 19.87], [2.485, 8.759, 21.02], [1.362, 1.693, 14.115], [3.516, 6.624, 18.335], [5.48, 4.468, 16.352], [8.637, 10.113, 18.393], [6.392, 8.596, 17.392], [9.437, 9.162, 15.119], [9.366, 0.99, 14.046], [2.114, 3.106, 16.117], [10.072, 8.495, 17.463], [8.802, 6.66, 15.372], [8.135, 4.914, 17.045], [4.703, 2.831, 10.723], [5.507, 2.473, 14.908], [6.28, 8.354, 14.586], [3.409, 9.098, 16.884], [0.826, 0.108, 17.988]]}, "structure_after_r2SCAN": {"cell_angstrom": [10.5, 10.5, 30.0], "elements": "O Si O Si O O O O O O Si O Si O O O O Si O Si O O O Si O O Si O O O O Si Si Si O O Si O Si O O O O O O O Si Si Si O Si O Si Si O Si O O O O Si O Si Si O O O O O O Si O O Hf O O Hf Hf Hf Hf O Hf O O Hf O Hf Hf Hf Hf O Hf O O O Hf O O Hf Hf O O O O O O O O O O O Hf Hf O O O O O Hf O Hf Hf O Hf Hf O O O Hf O O O O O O O Hf O O O O O O O O O O O O O Ba Pb Pb O Ba Ba Ba Ba Ba O", "tags": "0111001110100100101001000110011000001110001100011101000001111011111110112112122221121222211112211221122221221212112122212112111222211211111212111111111111111111", "positions_angstrom": [[3.092, 1.121, 7.739], [9.018, 6.763, 11.78], [5.47, 5.702, 9.746], [6.397, 10.342, 10.697], [2.183, 6.984, 5.947], [3.866, 6.94, 7.988], [1.756, 2.365, 9.532], [10.259, 6.889, 10.723], [2.858, 0.869, 11.799], [9.058, 6.115, 8.657], [3.214, 10.144, 10.829], [5.565, 9.463, 7.58], [1.804, 0.98, 8.704], [0.475, 4.579, 9.738], [3.583, 2.873, 5.924], [0.832, 9.074, 6.586], [9.701, 2.234, 10.265], [8.568, 6.41, 7.146], [2.115, 10.21, 9.613], [7.041, 9.083, 8.142], [3.903, 4.361, 8.222], [2.579, 6.024, 15.679], [1.005, 6.893, 8.259], [4.42, 4.039, 6.707], [9.868, 6.897, 6.257], [7.538, 6.95, 11.074], [9.774, 8.257, 14.407], [9.535, 0.22, 5.578], [8.294, 2.97, 8.207], [3.56, 3.119, 12.826], [4.751, -0.014, 10.31], [8.001, 0.454, 6.11], [0.483, 0.132, 6.312], [3.167, 1.306, 6.133], [6.786, 10.088, 5.373], [8.024, 4.979, 6.524], [3.309, 7.118, 11.701], [8.916, 5.207, 12.315], [7.656, 4.182, 12.137], [7.524, 7.674, 7.388], [7.779, 2.079, 5.932], [0.487, 0.898, 7.759], [6.967, 9.13, 9.732], [7.507, 2.982, 13.112], [7.997, 10.326, 7.64], [5.934, 3.531, 6.914], [3.774, 6.914, 6.344], [8.181, 2.455, 9.745], [2.309, 2.098, 12.807], [2.972, 8.656, 11.353], [7.532, 3.424, 6.856], [4.946, 7.206, 11.825], [3.947, 5.738, 9.095], [5.308, 9.598, 5.983], [4.627, 8.132, 5.632], [0.841, 7.464, 6.735], [4.285, 0.281, 5.566], [7.107, 1.247, 10.015], [6.569, 10.2, 12.232], [9.282, 7.878, 12.852], [0.593, 3.093, 10.414], [4.343, 5.45, 5.879], [0.025, 6.104, 9.349], [6.084, 6.281, 11.167], [7.574, 3.722, 10.545], [2.548, 6.597, 12.993], [1.054, 2.906, 11.949], [3.02, 6.066, 10.392], [0.831, 7.73, 14.576], [1.712, 0.873, 5.501], [2.384, 7.203, 14.569], [6.223, 5.014, 12.184], [3.149, 4.267, 22.276], [9.191, 2.425, 17.513], [2.731, 11.301, 18.691], [8.35, 9.513, 24.23], [2.424, 7.942, 19.856], [9.646, 4.262, 23.859], [1.735, 9.515, 22.758], [4.398, 4.263, 23.86], [5.87, 11.263, 22.468], [5.898, 3.734, 19.449], [-0.324, 3.535, 16.214], [8.399, 7.762, 22.273], [7.993, 11.242, 20.141], [8.349, 2.515, 24.23], [9.646, 7.762, 23.858], [9.648, 11.262, 23.859], [6.984, 2.512, 22.755], [3.874, 6.046, 17.422], [9.738, 10.144, 20.134], [2.83, 4.194, 20.032], [5.632, 2.97, 17.648], [8.398, 11.261, 22.273], [3.101, 9.515, 24.234], [6.099, 8.786, 18.904], [7.783, 1.976, 16.082], [3.1, 6.019, 24.234], [1.734, 6.016, 22.759], [6.236, 1.085, 17.146], [4.312, 9.07, 19.934], [0.291, 6.013, 24.281], [3.1, 2.516, 24.233], [8.35, 6.014, 24.231], [0.621, 7.764, 22.47], [5.808, 11.065, 19.208], [8.4, 4.263, 22.272], [5.543, 9.512, 24.278], [8.083, 3.903, 18.403], [5.872, 4.262, 22.47], [9.654, 2.318, 19.709], [4.398, 11.262, 23.86], [0.814, 11.415, 19.625], [7.239, 9.411, 20.664], [5.542, 2.512, 24.281], [0.513, 8.111, 19.255], [0.621, 4.263, 22.471], [0.621, 11.265, 22.47], [6.985, 6.012, 22.755], [7.186, 2.572, 20.665], [1.733, 2.514, 22.759], [9.324, 7.976, 20.269], [8.116, 7.973, 18.708], [6.984, 9.513, 22.755], [3.926, 11.089, 20.193], [2.349, 4.507, 18.083], [4.364, 2.694, 20.269], [3.149, 11.264, 22.275], [4.397, 7.762, 23.859], [5.87, 7.762, 22.468], [3.15, 7.766, 22.274], [9.731, 6.007, 20.319], [4.949, 0.904, 15.654], [0.292, 9.513, 24.282], [7.054, 5.308, 20.384], [1.711, 2.507, 20.607], [8.809, 4.332, 20.271], [5.477, 7.119, 18.142], [2.115, 6.029, 20.618], [0.292, 2.512, 24.283], [3.464, 8.377, 14.727], [5.542, 6.012, 24.281], [4.471, 5.118, 19.269], [1.933, 9.847, 20.654], [1.691, 1.513, 14.126], [2.872, 7.69, 17.984], [5.122, 5.563, 15.988], [8.156, 11.145, 18.144], [6.331, 9.498, 17.044], [9.744, 9.863, 14.659], [9.533, 1.748, 14.098], [1.839, 3.794, 16.059], [9.531, 9.317, 17.304], [8.713, 7.547, 15.408], [7.516, 6.033, 16.998], [4.811, 2.812, 10.781], [5.387, 3.367, 14.85], [5.95, 9.012, 14.559], [2.553, 10.429, 16.165], [0.291, 1.049, 17.651]]}, "run_times": ["melt and quench of 2 cells with the learned potential PET-MAD, 64 runs (160 atoms): 2,989 to 5,808 s each on 4 vCPUs (AMD EPYC, Intel Xeon).", "r²SCAN relaxation, 128 runs (160 atoms): 133 to 1,210 s each on 16 vCPUs (AMD EPYC, Intel Xeon).", "HSE06 single point, 4 runs (160 atoms): 426 to 1,100 s each on 16 vCPUs (AMD EPYC, Intel Xeon)."]}